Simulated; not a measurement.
{"formula": "SrCaF4", "space_group": "R-3m", "property": "point defect", "of": {"defect": "O on F's site", "site": ["F", "6c", 0, 0, 0.3794]}, "method": {"name": "HSE06 supercell at one k-point, with the atoms held where r²SCAN left them after a search in PBEsol, and corrected for its size", "program": "VASP 6.6.1, with our DFT code for the band gap and the permittivities, and pydefect 0.10.1 for the correction"}, "notes": ["Only the nearest neighbours are listed, so longer bonds may be left out.", "The remaining notes are on the crystal's structure and ground state.", "The gap of a halide in r²SCAN is typically 25 to 35% too narrow, by our tests."], "caution": "Some of these results are doubtful; see the notes after them.", "structure": {"cell": {"a": 3.979, "c": 19.408}, "sites": [["Sr", "3a", 0, 0, 0], ["Ca", "3b", 0, 0, 0.5], ["F", "6c", 0, 0, 0.1292], ["F", "6c", 0, 0, 0.3794]], "relaxed_in": "r²SCAN", "starting_structure": "a calculated one from the Alexandria database"}, "values": {"host_band_gap_eV": 9.04, "stable_charges": [2, 1, 0, -1], "transition_levels": [{"charges": "+2/+1", "above_valence_band_eV": 0.62, "below_conduction_band_eV": 8.42}, {"charges": "+1/0", "above_valence_band_eV": 2.22, "below_conduction_band_eV": 6.82}, {"charges": "0/-1", "above_valence_band_eV": 4.14, "below_conduction_band_eV": 4.9}]}, "ground_state": {"method": "r²SCAN", "program": "our DFT code", "energy_above_hull_meV_per_atom": 15, "magnetic_order": "none"}, "notes_on_the_results": {"notes": ["Charges from +3 to −1 were calculated, in a supercell of 66 atoms whose images lie 10.5 Å apart. There, at one mean-value k-point, away from Γ, VASP relaxed 17 defect structures with PBEsol, and then, with r²SCAN, the best at each charge that the defect held. A relaxation stops, often at its first step in the second functional, once it is predicted to gain under 4 meV more in the first or 8 meV in the second, and that gain is counted. One that runs out of steps may have up to 50 meV left. The size correction (after Kumagai and Oba) uses a static permittivity of 6.8 to 7.6 by axis. Of two sites it is on the one that is lowest at a charge of −1, by 0.15 eV in PBEsol. Its other charges were started only there, and on another site its levels may differ.", "VASP then ran HSE06 on five of the defect's structures and on the perfect cell, with the atoms held. Those are the states that were stable in r²SCAN or might become so, and the hybrid hasn't tested any other charge. The valence-band top is the perfect cell's highest level, moved by r²SCAN's step from its k-point to the true top, and the gap of 9.0 eV is HSE06's by our DFT code.", "As the Fermi level rises through the gap, the defect's charge goes from +2 to +1, then 0, then −1. (+2/+1) lies 0.62 eV above the valence-band top and 8.42 eV below the conduction-band bottom. (+1/0) lies 2.22 eV above the valence-band top and 6.82 eV below the conduction-band bottom. (0/−1) lies 4.14 eV above the valence-band top and 4.90 eV below the conduction-band bottom.", "Counting from the valence-band top, the study from r²SCAN's energies, in the same gap, has (+2/+1) at 0.74 eV; (+1/0) at 2.03 eV; (0/−1) at 4.05 eV.", "At a charge of −1, it has 1 Ca at 2.21 Å, 3 Sr at 2.36 Å and 3 F at 2.90 to 2.93 Å, where F had 1 Ca at 2.34 Å, 3 Sr at 2.47 Å and 3 F at 2.81 Å. At a charge of 0, with one unpaired electron and 93% of the atoms' spin on one O, it has 1 Ca at 2.36 Å, 3 Sr at 2.50 to 2.52 Å and 3 F at 2.63 to 2.85 Å, where F had 1 Ca at 2.34 Å, 3 Sr at 2.47 Å and 3 F at 2.81 Å. At a charge of +1, it has 3 F at 1.49 to 2.88 Å, 1 Ca at 2.47 Å and 3 Sr at 2.57 to 2.64 Å, where F had 1 Ca at 2.34 Å, 3 Sr at 2.47 Å and 3 F at 2.81 Å, and one F atom has moved 1.1 Å towards the defect's site. At a charge of +2, with one unpaired electron and 93% of the atoms' spin on one O and one F, it has 3 F at 1.42 to 2.85 Å and 1 Ca at 2.47 Å, where F had 1 Ca at 2.34 Å, 3 Sr at 2.47 Å and 3 F at 2.81 Å (of which 3 Sr are now 2.70 to 2.87 Å away), and lies 0.4 Å off the site, and one F atom has moved 1.2 Å towards the defect's site.", "At a charge of +2, HSE06 leaves a force of 0.9 eV/Å, net of any in the perfect cell, on an atom, so that state might gain up to some tenths of an eV by relaxing.", "In the study in r²SCAN, the last hole at a charge of +2 and +1 is bound hardly more deeply, if at all, than one that traps itself in the perfect crystal, which gains 2.08 eV with its self-interaction avoided. So it may belong or pass to the host, and those charges may not be stable. HSE06 often makes so wide a gap too narrow, by a few tenths of an eV or, in the widest, by over 2 eV, so levels may lie further from one edge or both than is given, and one just inside the true gap may be missed.", "Another form of this crystal is 1 meV per atom lower, so this one may be unstable to a distortion that this supercell can't hold."], "on_the_method": {"known_error": "Only two deep acceptors' levels were checked, which were 0.06 and 0.13 eV deeper than measured."}}, "run_times": {"this_property": ["Our DFT code, r²SCAN single point (6 atoms, 108 k-points): 5 s on 4 vCPUs (Intel Xeon).", "Our DFT code, HSE06 single point with band energies (6 atoms, 64 k-points, bands at 1 k-point): 9 s on 16 vCPUs (AMD EPYC).", "Our DFT code, r²SCAN single point with band energies (6 atoms, 256 k-points, bands at 4 k-points): 8 s on 4 vCPUs (Intel Xeon).", "Our DFT code, r²SCAN DFPT Γ-point phonons, permittivity and Born charges with their ground state (6 atoms, 108 k-points, further k-points of its own for the field's response): 30 s on 4 vCPUs (Intel Xeon).", "pydefect, finite-size charge corrections, 22 runs: 2 to 3 s each on 4 vCPUs, summing to 60 s.", "Its runs, timed or not, include those on the perfect crystal, and the semilocal search for the defect's structures."]}}